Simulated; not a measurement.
{"material": "AlN with Sc on 58.3% of the cation sites, stress-free", "series": ["AlN with n Sc on cation sites, in a cell of 48 formula units, stress-free: the number n changes"], "method": "Plane-wave PAW DFT in our DFT code, with static nuclei, in a neutral periodic cell of 48 formula units, Sc28Al20N48. Structures were searched with the learned potential PET-MAD, which also proposed the steps, and relaxed on r²SCAN+rVV10's forces at the k-point (¼, ¼, ¼). Values in r²SCAN, PBEsol and LDA are each relaxed again in that functional, on its own lattice, and HSE06's are single points on the r²SCAN+rVV10 structures. Energies, gaps and charges are taken on four k-points that include Γ, after a search for lower electronic states, which also tries spin in the main method, and in the others if the gap is narrow. A gap is between the last filled and the first empty level there, a defect's included. The smooth cutoff is centred at 570 eV, or 510 eV in HSE06. The cell's size and c/a are free, and it keeps its hexagonal or cubic shape. The cations are in one fixed quasi-random arrangement. Coordinations are Hoppe's effective ones, with their weighted bond lengths. Rock salt and zinc blende have a quasi-random arrangement of their own. Two cells' levels are lined up by the mean electrostatic potential at their N atoms. There is no vibrational, surface or interface energy.", "known_errors": ["The checks against measurements give mean differences, for r²SCAN+rVV10 unless another method is named. Our marks were set beforehand. A value's is in brackets, and changes between compositions or stresses have to be within 50% of their size, with 80% going the right way.", "The lattice constant a, against AlScN and GaScN films: 0.8% off on 13 values (mark 1%); the changes are 31% off; 9 of 9 go the right way. This met our marks.", "The ratio c/a, against AlScN, AlBN, GaScN and ZnMgO films: 0.9% off on 20 values (mark 1.5%); the changes are 33% off; 12 of 12 go the right way. This met our marks.", "The HSE06 gap, against AlScN, AlBN, AlYN and ZnMgO films: 12% off on 13 values (mark 10%); the changes are 39% off; 7 of 8 go the right way. This missed our marks.", "The dopant's share past which rock salt is lower than wurtzite, against where it first appears in films: 33% off on 4 values (mark 25%). This missed our marks. It's 49% against 35 to 40% in AlScN, 37% against 58% in ZnMgO, and 19% against 30% in AlCrN.", "Other dopants weren't checked, nor the effects of vacancies or strain.", "VASP's r²SCAN+rVV10 differs by 1% on 7 energies (of 339 meV per formula unit on average).", "In undoped crystals, on 33 energies (of 350 meV per formula unit on average), the differences from the RPA are 3% for r²SCAN+rVV10, 5% for r²SCAN, 9% for PBEsol, 6% for LDA and 4% for HSE06.", "A doped cell's stress-free phases are searched twice, the second time harder. So a lower form may remain.", "Another quasi-random arrangement of the dopants changed 36 energies between phases by 5% on average, and 27 meV per formula unit at most."], "energy_over_the_rock_salt_phase_meV_per_formula_unit": {"zinc blende": {"r²SCAN+rVV10": 247.7, "r²SCAN": 195.3, "PBEsol": 293.1, "LDA": 334.2, "HSE06": 225.5, "methods_agree_on_the_sign": "yes"}}, "lowest_of_these": {"r²SCAN+rVV10": "rock salt", "r²SCAN": "rock salt", "PBEsol": "rock salt", "LDA": "rock salt", "HSE06": "rock salt"}, "phases": {"wurtzite": {"search": "PET-MAD relaxed 27 starts, of which 0 kept this phase, and r²SCAN+rVV10 refined 2.", "not_found": "In r²SCAN+rVV10 it flattened into the non-polar layered structure. It ended with a mean buckling of 0.06 Å, 20 columns flat, and its atoms 0.11 Å rms sideways from their sites. That end lies at +59.7 meV per formula unit from the rock salt phase."}, "rock salt": {"search": "PET-MAD relaxed 51 starts, of which 51 kept this phase, and r²SCAN+rVV10 refined 2.", "r²SCAN+rVV10": {"a_A": 4.326, "volume_per_cation_site_A3": 20.24, "by_element": {"Al": {"coordination": 5.9, "bond_A": 2.106, "bader_charge_e": 2.51}, "Sc": {"coordination": 5.9, "bond_A": 2.193, "bader_charge_e": 1.89}, "N": {"coordination": 5.8, "bond_A": 2.153, "bader_charge_e": -2.15}}}, "r²SCAN": {"a_A": 4.333}, "PBEsol": {"a_A": 4.317}, "LDA": {"a_A": 4.28}, "gap_eV": {"r²SCAN+rVV10": 1.05, "r²SCAN": 1.07, "PBEsol": 0.57, "LDA": 0.49, "HSE06": 1.76}}, "zinc blende": {"search": "PET-MAD relaxed 51 starts, of which 51 kept this phase, and r²SCAN+rVV10 refined 2.", "r²SCAN+rVV10": {"a_A": 4.655, "volume_per_cation_site_A3": 25.22, "by_element": {"Al": {"coordination": 4.0, "bond_A": 1.925, "bader_charge_e": 2.48}, "Sc": {"coordination": 4.0, "bond_A": 2.085, "bader_charge_e": 1.86}, "N": {"coordination": 3.8, "bond_A": 2.001, "bader_charge_e": -2.12}}}, "r²SCAN": {"a_A": 4.663}, "PBEsol": {"a_A": 4.649}, "LDA": {"a_A": 4.61}, "gap_eV": {"r²SCAN+rVV10": 2.96, "r²SCAN": 2.99, "PBEsol": 2.54, "LDA": 2.52, "HSE06": 3.78}}}, "r²SCAN+rVV10_structure_of_the_wurtzite_start's_end": {"cell_A": [[10.575, 0.0, 0.0], [0.0, 12.211, 0.0], [0.0, 0.0, 8.805]], "fractional_positions": {"Sc": "0.9940 0.0087 0.9694; 0.9936 0.1682 0.2281; 0.1617 0.4138 0.2201; 0.9933 0.4972 0.9664; 0.1599 0.7468 0.9708; 0.1608 0.9181 0.2235; 0.9930 0.4951 0.4757; 0.1578 0.7498 0.4736; 0.1631 0.9213 0.7196; 0.3388 0.0005 0.9728; 0.5083 0.2517 0.9715; 0.3336 0.1740 0.2242; 0.3398 0.0033 0.4723; 0.3301 0.1729 0.7217; 0.5066 0.4142 0.7198; 0.3347 0.4918 0.9705; 0.5068 0.7512 0.9667; 0.3359 0.6655 0.2230; 0.3308 0.4883 0.4720; 0.5100 0.7549 0.4764; 0.3327 0.6640 0.7195; 0.6713 0.0000 0.9726; 0.6705 0.1641 0.2294; 0.8250 0.4132 0.2167; 0.8378 0.7481 0.9694; 0.6728 0.6669 0.2213; 0.6698 0.4980 0.4735; 0.8329 0.9167 0.7138", "Al": "0.1591 0.2499 0.9749; 0.9952 0.0068 0.4765; 0.1590 0.2495 0.4851; 0.9948 0.1748 0.7255; 0.1577 0.4113 0.7266; 0.9946 0.6675 0.2416; 0.9941 0.6618 0.7203; 0.5034 0.4147 0.2269; 0.5053 0.2484 0.4776; 0.5093 0.9180 0.2386; 0.5078 0.9214 0.7231; 0.8323 0.2518 0.9686; 0.6716 0.0026 0.4782; 0.8320 0.2467 0.4935; 0.6709 0.1652 0.7223; 0.8307 0.4125 0.7258; 0.6681 0.4986 0.9630; 0.8338 0.9135 0.2392; 0.8348 0.7516 0.4770; 0.6766 0.6650 0.7199", "N": "0.9851 0.9977 0.2242; 0.1615 0.2476 0.2115; 0.9943 0.1690 0.4760; 0.1593 0.4042 0.4688; 0.9968 0.0166 0.7124; 0.1510 0.2548 0.7119; 0.9961 0.1820 0.9582; 0.1614 0.4053 0.9631; 0.9922 0.5112 0.2192; 0.1536 0.7435 0.2221; 0.9865 0.6685 0.4710; 0.1554 0.9259 0.4702; 0.9953 0.4946 0.7182; 0.1548 0.7454 0.7165; 0.9983 0.6617 0.9480; 0.1639 0.9199 0.9706; 0.3490 0.9967 0.2223; 0.5055 0.2585 0.2242; 0.3317 0.1790 0.4722; 0.5035 0.4047 0.4699; 0.3438 0.9975 0.7172; 0.5134 0.2435 0.7138; 0.3232 0.1760 0.9677; 0.5133 0.4203 0.9667; 0.3427 0.4901 0.2206; 0.5045 0.7616 0.2209; 0.3350 0.6644 0.4713; 0.5160 0.9253 0.4703; 0.3212 0.4883 0.7195; 0.5159 0.7534 0.7186; 0.3344 0.6640 0.9689; 0.5054 0.9183 0.9521; 0.6716 0.9882 0.2262; 0.8306 0.2495 0.2042; 0.6719 0.1652 0.4768; 0.8299 0.4004 0.4735; 0.6628 0.0065 0.7094; 0.8308 0.2506 0.7175; 0.6798 0.1696 0.9607; 0.8194 0.4099 0.9590; 0.6549 0.4966 0.2201; 0.8461 0.7562 0.2248; 0.6807 0.6709 0.4717; 0.8347 0.9180 0.4658; 0.6787 0.5050 0.7221; 0.8350 0.7412 0.7096; 0.6723 0.6545 0.9653; 0.8354 0.9152 0.9581"}}, "run_times": ["one phase's search with PET-MAD, and its r²SCAN+rVV10 relaxations in our DFT code, 3 runs (96 atoms): 159 to 315 s each on 4 vCPUs (AMD EPYC).", "one phase's search with PET-MAD, and its r²SCAN+rVV10 relaxations in our DFT code, 3 runs (96 atoms): 112 to 226 s each on 8 vCPUs (AMD EPYC).", "r²SCAN+rVV10 single points in our DFT code, with a search for lower electronic states and Bader charges (96 atoms): 306 s on 8 vCPUs (AMD EPYC).", "the phases, bands and saddle relaxed again in r²SCAN, in our DFT code, with steps from PET-MAD (96 atoms): 98 s on 4 vCPUs (AMD EPYC).", "r²SCAN single points in our DFT code, with a search for lower electronic states (96 atoms): 104 s on 8 vCPUs (AMD EPYC).", "the phases, bands and saddle relaxed again in PBEsol, in our DFT code, with steps from PET-MAD (96 atoms): 93 s on 4 vCPUs (AMD EPYC).", "PBEsol single points in our DFT code, with a search for lower electronic states (96 atoms): 84 s on 8 vCPUs (AMD EPYC).", "the phases, bands and saddle relaxed again in LDA, in our DFT code, with steps from PET-MAD (96 atoms): 74 s on 4 vCPUs (AMD EPYC).", "LDA single points in our DFT code, with a search for lower electronic states (96 atoms): 76 s on 8 vCPUs (AMD EPYC).", "HSE06 single points in our DFT code, with a search for lower electronic states (96 atoms): 39 s on one H200."]}